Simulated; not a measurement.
{"formula": "Li4Ni3Sn3Nb2O16", "space_group": "Cm", "property": "magnetic ground state among collinear orders", "method": {"name": "r²SCAN+U (U = 2.4 eV on Ni)", "program": "dft", "known_error": "On oxides and halides with a U in our tests, it told rightly whether a magnet has a net moment or is an antiferromagnet in 158 of 184, missed measured ordered moments by 0.3 μB on average, and gave an order to 10 of 11 that really have none. Its competing phases and elements may have used any of our builds. Put on one zero, their energies agreed within 0.13 meV per atom in nine of ten, but about one magnetic run in fifty ended in another state."}, "notes": ["The moments are spins alone, and a site's is that within a sphere whose radius is about 0.4 of its atom's shortest bond.", "A label such as Ni1 counts that element's sites, in the structure's order.", "The values with spin–orbit coupling rest on a further run, with no atom moved and the spins started along c. All the others leave it out.", "In our tests on oxides of divalent Mn or Ni, the gap in r²SCAN with a U was mostly too narrow, by up to 1.8 eV."], "caution": "Some of these results are doubtful; see the notes after them.", "values": {"magnetic_order": "antiferromagnetic", "kind_of_order_is_decided_in_this_method": true, "net_moment_μB_per_formula_unit": 0.0, "site_moments_μB": {"Ni1": [1.67, -1.67], "Ni2": [1.67, -1.67], "O1": [0.05, -0.05], "O2": [0.04, -0.04], "O4": [0.07, -0.07], "O5": [0.07, -0.07], "O7": [0.06, -0.06], "O8": [0.03, -0.03], "O10": [0.04, -0.04], "O11": [0.05, -0.05]}, "with_spin_orbit": {"sizes_of_spin_moments_μB": {"Ni": 1.67}}, "without_it_on_the_same_k_points": {"sizes_of_spin_moments_μB": {"Ni": 1.67}}, "list_of_orders": [{"order": "the ground state's order (spins opposed in none of the Ni2–Ni2 pairs at 2.97 Å, none of the Ni1–Ni2 pairs at 5.17 Å, all at 5.20 Å and all of the Ni2–Ni2 pairs at 5.24 Å)", "energy_meV_per_magnetic_atom": -2.8}, {"order": "spins opposed in none of the Ni2–Ni2 pairs at 2.97 Å, none of the Ni1–Ni2 pairs at 5.17 Å, none at 5.20 Å and all of the Ni2–Ni2 pairs at 5.24 Å", "energy_meV_per_magnetic_atom": -2.3}, {"order": "spins opposed in none of the Ni2–Ni2 pairs at 2.97 Å, all of the Ni1–Ni2 pairs at 5.17 Å, all at 5.20 Å and all of the Ni2–Ni2 pairs at 5.24 Å", "energy_meV_per_magnetic_atom": -1.9}, {"order": "spins opposed in all of the Ni2–Ni2 pairs at 2.97 Å, all of the Ni1–Ni2 pairs at 5.17 Å, none at 5.20 Å and half of the Ni2–Ni2 pairs at 5.24 Å", "energy_meV_per_magnetic_atom": -1.2}, {"order": "parallel spins", "energy_meV_per_magnetic_atom": 0}]}, "structure": {"cell": {"a": 10.472, "b": 6.071, "c": 9.722, "beta": 90.77}, "sites": [["Li", "2a", 0, 0, 0], ["Li", "2a", 0.0093, 0, 0.4863], ["Li", "2a", 0.3183, 0, 0.4027], ["Li", "2a", 0.6631, 0, 0.9095], ["Ni", "2a", 0.1662, 0, 0.7165], ["Ni", "4b", 0.0769, 0.2552, 0.2136], ["Sn", "2a", 0.8226, 0, 0.218], ["Sn", "4b", 0.4106, 0.2475, 0.7163], ["Nb", "2a", 0.3182, 0, 0.0008], ["Nb", "2a", 0.643, 0, 0.48], ["O", "2a", 0.1649, 0, 0.0918], ["O", "2a", 0.3291, 0, 0.6041], ["O", "2a", 0.482, 0, 0.843], ["O", "2a", 0.5069, 0, 0.3548], ["O", "2a", 0.6597, 0, 0.1102], ["O", "2a", 0.8335, 0, 0.5967], ["O", "2a", 0.9947, 0, 0.3039], ["O", "2a", 0.999, 0, 0.815], ["O", "4b", 0.0782, 0.2541, 0.5948], ["O", "4b", 0.2338, 0.2816, 0.3539], ["O", "4b", 0.259, 0.2206, 0.8487], ["O", "4b", 0.4067, 0.247, 0.0906]], "relaxed_in": "r²SCAN+U (U = 2.4 eV on Ni)", "starting_structure": "a calculated one from the Materials Project"}, "ground_state": {"method": "r²SCAN+U", "program": "dft", "energy_above_hull_meV_per_atom": 40}, "notes_on_the_results": {"notes": ["By their coarse meshes of k-points, the list's energies can be several meV off.", "Spins are parallel out to 5.17 Å, and opposed in all of the Ni1–Ni2 pairs at 5.20 Å and in all of the Ni2–Ni2 pairs at 5.24 Å.", "This is the lowest state found from 14 collinear starts. The list's distances and energies, per Ni, are from rougher runs with fewer k-points, on the structure relaxed from parallel spins. With the full k-points, and relaxed only where that promised a gain, this state lies 2.8 meV per Ni below parallel spins. Relaxing this order promised next to no gain, so its structure is the one to which the parallel start relaxed. The list leaves out further states, from −1.6 up."]}}